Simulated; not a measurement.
{"formula": "Y5Ir2", "space_group": "C2/c", "property": "relaxed structure and formation energy", "method": {"name": "r²SCAN", "program": "dft", "known_error": "On alloys and other crystals with few anions or none in our tests, it missed measured formation enthalpies by 0.05 eV per atom and volumes by 1.5% on average. Its competing phases and elements may have used one too. Put on one zero, their energies agreed within 0.13 meV per atom in nine of ten, but about one magnetic run in fifty ended in another state."}, "notes": ["A learned potential took the relaxation's first steps, and DFT finished it. No distortion of lower symmetry was looked for, except any that an order of spins or orbitals brings, so the crystal may be unstable against one.", "The values with spin–orbit coupling rest on a further run, with no atom moved. All the others leave it out.", "The hull is built from a list of measured and predicted phases of these elements, in the same method. Most of those were relaxed by a learned potential and then loosely by DFT, which in a few left the potential's cell as it was.", "In our tests the cohesive energies of 22 transition metals missed by 0.4 eV per atom on average, and a compound carries its elements' errors in proportion.", "The states at the Fermi level are averaged over about 0.1 eV.", "A label such as Y1 counts that element's sites, in the structure's order.", "The formation energy is relative to hcp Y (ferromagnetic in r²SCAN, unlike the real metal; the moments lower it by about 40 meV per atom) and fcc Ir.", "Our list of phases has no other structure of this formula, so none was compared."], "structure": {"cell": {"a": 15.762, "b": 6.543, "c": 7.217, "beta": 96.72}, "sites": [["Y", "4e", 0, 0.0694, 0.25], ["Y", "8f", 0.092, 0.3832, 0.9158], ["Y", "8f", 0.2192, 0.0652, 0.3204], ["Ir", "8f", 0.1094, 0.2179, 0.5738]], "relaxed_in": "r²SCAN", "before_relaxation": {"source": "a calculated one from the Materials Project", "space_group": "C2/c", "cell": {"a": 15.779, "b": 6.549, "c": 7.231, "beta": 96.75}, "sites": [["Y", "4e", 0, 0.0728, 0.25], ["Y", "8f", 0.0909, 0.3792, 0.9185], ["Y", "8f", 0.2213, 0.0674, 0.3189], ["Ir", "8f", 0.1093, 0.2185, 0.5732]]}}, "values": {"formation_energy_eV_per_atom": -0.686, "energy_above_hull_meV_per_atom": 0, "cohesive_energy_eV_per_atom": 5.66, "band_gap_eV": 0.0, "states_at_fermi_level_per_eV_per_atom": 0.92, "unenhanced_sommerfeld_coefficient_mJ_per_K2_per_mol_of_atoms": 2.16, "density_g_per_cm3": 7.45, "volume_Å3_per_atom": 26.4, "magnetic_order": "none", "formation_energy_with_spin_orbit_eV_per_atom": -0.679, "band_gap_with_spin_orbit_eV": 0.0, "states_at_fermi_level_with_spin_orbit_per_eV_per_atom": 0.85, "dimensions_of_bonding": 3, "is_polar": false, "nearest_neighbours_Å": {"Y–Ir": 2.74}, "neighbours": {"Y1": "4 Ir (2 at 2.90 and 2 at 2.94 Å) and 6 Y (2 at 3.43, 2 at 3.45 and 2 at 3.60 Å)", "Y2": "3 Ir (1 at 2.74, 1 at 2.85 and 1 at 3.36 Å, the nearest two 135° apart) and 7 Y at 3.45 to 3.66 Å", "Y3": "3 Ir (1 at 2.84, 1 at 2.98 and 1 at 3.07 Å) and 9 Y at 3.43 to 3.71 Å", "Ir": "8 Y at 2.74 to 3.36 Å"}, "lowest_mixture_of_other_formulas": [{"formula": "Y7Ir3", "space_group": "Pnma", "share_of_atoms": 0.714, "formation_energy_eV_per_atom": -0.713, "structure_is_by_analogy": true}, {"formula": "Y3Ir", "space_group": "Pnma", "share_of_atoms": 0.286, "formation_energy_eV_per_atom": -0.598, "structure_is_from": "the Materials Project"}], "energy_above_that_mixture_meV_per_atom": -6}, "notes_on_the_results": {"notes": ["The relaxed crystal is itself among the listed phases, one from the Materials Project, and the Materials Project or the COD lists a sample in its space group.", "No lower state came from starting with parallel or opposed spins."]}, "run_times": {"relaxation_and_ground_state": ["r²SCAN single point, 2 runs (14 atoms): 16 s (100 k-points, light settings) and 30 s (30 k-points, spin-polarised) on 4 vCPUs.", "r²SCAN single point, 18 runs (14 atoms): from 11 s to 52 s (both of those: 100 k-points, spin-polarised, light settings) on 16 vCPUs, summing to 6.2 min.", "r²SCAN relaxation (14 atoms, 100 k-points, 6 steps): 16 s on 16 vCPUs (AMD EPYC).", "r²SCAN single point with band energies (14 atoms, 120 k-points, bands at 183 k-points): 13 s on 16 vCPUs (AMD EPYC).", "r²SCAN single point with density of states (14 atoms, 50 k-points, 400-point k-mesh for the density of states): 8 s on 16 vCPUs (AMD EPYC).", "r²SCAN+SOC single point with density of states (14 atoms, 50 k-points, 400-point k-mesh for the density of states): 37 s on 16 vCPUs (AMD EPYC).", "Together these used 2.0 vCPU-hours."]}}